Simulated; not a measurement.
{"formula": "KTl3Co2Cl8", "space_group": "P-3m1", "property": "electric field gradients and quadrupole couplings", "method": {"name": "r²SCAN+U+rVV10 (U = 2.3 eV on Co)", "program": "dft", "known_error": "In our tests on 74 crystals, none a known magnet or with a U, 83 quadrupole couplings lay typically 10% from the measured ones, but small ones can be far off, and in four salts with nearly degenerate d orbitals Fe's Mössbauer splittings were mostly 1.6 to 3 times too large."}, "notes": ["The gradients are for atoms at rest. Vzz is the tensor's principal value of largest size. A coupling is the size of eQVzz/h, for the isotope's tabulated quadrupole moment Q (Stone, IAEA, INDC(NDS)-0833, 2021). A site's number counts its element's sites in the structure's order.", "Spin–orbit coupling is left out, which can move the gradients at and beside Tl. In our tests it moved some heavy elements' by next to nothing, and Bi's in Bi₂Se₃ by over half.", "We haven't compared a gradient at Tl1 and Tl2 with measurement, so the known error doesn't cover it.", "The gradients are those of the magnetic state, whose order, uneven filling of the orbitals or slight distortion can give a site a gradient or an asymmetry that the structure's symmetry forbids. Where it makes a site's atoms differ, the largest is given. An NQR line leaves out the hyperfine field of that order, which would split it.", "The remaining notes are on the crystal's structure and ground state.", "In our tests on five chlorides and bromides, the gap in r²SCAN with a U was up to 1.5 eV too narrow.", "r²SCAN+U+rVV10 can choose the wrong magnetic order, or give one to a crystal that really has none."], "caution": "The crystal's structure or ground state is in some doubt; see the notes after the results.", "structure": {"cell": {"a": 7.148, "c": 9.374}, "sites": [["K", "1a", 0, 0, 0], ["Tl", "1b", 0, 0, 0.5], ["Tl", "2d", "1/3", "2/3", 0.1426], ["Co", "2d", "1/3", "2/3", 0.6838], ["Cl", "2d", "1/3", "2/3", 0.444], ["Cl", "6i", 0.1664, 0.8336, 0.7794]], "relaxed_in": "r²SCAN+U+rVV10 (U = 2.3 eV on Co)", "starting_structure": "a calculated one from the Alexandria database"}, "values": {"sites": {"K": {"Vzz_1e21_V_per_m2": -2.04, "asymmetry": 0.0, "isotope": "39K", "quadrupole_coupling_size_MHz": 2.98, "highest_NQR_line_MHz": 1.49}, "Tl1": {"Vzz_1e21_V_per_m2": -9.1, "asymmetry": 0.0}, "Tl2": {"Vzz_1e21_V_per_m2": -15.1, "asymmetry": 0.0}, "Co": {"Vzz_1e21_V_per_m2": 1.37, "asymmetry": 0.0, "isotope": "59Co", "quadrupole_coupling_size_MHz": 13.9, "highest_NQR_line_MHz": 2.98}, "Cl1": {"Vzz_1e21_V_per_m2": 11.8, "asymmetry": 0.0, "Vzz_axis": "along c (towards a neighbouring Co)", "isotope": "35Cl", "quadrupole_coupling_size_MHz": 23.3, "highest_NQR_line_MHz": 11.7}, "Cl2": {"Vzz_1e21_V_per_m2": 6.18, "asymmetry": 0.1, "Vzz_axis": "towards a neighbouring Co", "isotope": "35Cl", "quadrupole_coupling_size_MHz": 12.2, "highest_NQR_line_MHz": 6.11}}}, "ground_state": {"method": "r²SCAN+U+rVV10", "program": "dft", "energy_above_hull_meV_per_atom": 78, "magnetic_order": "antiferromagnetic"}, "notes_on_the_results": {"notes": ["By Löwdin's projections, Cl1's p orbital along the axis of Vzz holds 1.72 electrons, and the two across it 1.93 each on average; Cl2's p orbital along the axis of Vzz holds 1.81 electrons, and the two across it 1.89 each on average. These counts move charge from anions to cations, so they compare only between sites with like neighbours, and to about 0.03 electron. In our tests such counts followed large changes of a gradient, but not always those of about 10%.", "The remaining notes are on the crystal's structure and ground state.", "The crystal's relaxation moved far from the starting structure.", "The electrons with a U may settle in several states, and this is the lowest that a search found in this cell."]}, "run_times": {"this_property": ["r²SCAN+U+rVV10 single point with electric field gradients (28 atoms, 72 k-points, spin-polarised): 46 s on 16 vCPUs (AMD EPYC).", "r²SCAN+U+rVV10 single point (28 atoms, 72 k-points, spin-polarised): 92 s on 16 vCPUs (Intel Xeon).", "Together these used 37 vCPU-minutes."]}}